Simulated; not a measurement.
{"formula": "Cu2MgSiSe4", "space_group": "I-42m", "property": "surface energy and band edges", "of": {"face": "(1 0 3)", "terminations": ["half a plane of Cu, with Se at 0.42 Å beneath it as cut", "half a plane of Cu, with Se at 0.29 Å beneath it as cut"]}, "method": {"name": "r²SCAN on a slab", "program": "dft"}, "notes": ["The cut leaves half of one plane on each side, and a face that ends in a whole plane can have very different values.", "The cut breaks 7.0 Cu–Se (2.41 Å), 1.7 Mg–Se (2.59 Å) and 1.7 Si–Se (2.30 Å) bonds per nm², for the two new faces together.", "The slab's two sides differ, so its energy and stress are their means, and any pair of numbers is in the order of the terminations.", "The slab is bare and stoichiometric. A learned potential (PET-OMat) chose its cut.", "The remaining notes are on the crystal's structure and ground state.", "r²SCAN puts Cu's and Ag's filled d levels too high, so such a compound's gap is typically 0.6 to 1.1 eV too narrow, and can close."], "caution": "Some of these results are doubtful; see the notes after them.", "structure": {"cell": {"a": 5.681, "c": 10.869}, "sites": [["Cu", "4d", 0, 0.5, 0.25], ["Mg", "2a", 0, 0, 0], ["Si", "2b", 0, 0, 0.5], ["Se", "8i", 0.228, 0.228, 0.3718]], "relaxed_in": "r²SCAN", "starting_structure": "a calculated one from the Open Quantum Materials Database", "slab": {"atoms": 96, "thickness_A": 18.3, "surface_cell": {"a": 10.5, "b": 11.36, "gamma": 74.3}}}, "values": {"mean_surface_energy_J_per_m2": null, "ionisation_energy_eV": null, "electron_affinity_eV": null}, "ground_state": {"method": "r²SCAN", "program": "dft", "energy_above_hull_meV_per_atom": 15, "magnetic_order": "none"}, "notes_on_the_results": {"notes": ["As cut, the slab has an electric field inside, from a polar cut or from charge that passes between its sides, and it wasn't relaxed. Another termination of this face needn't have one. Such a field tilts a slab's levels, and makes its energy depend on its thickness. So its figures are unreliable, and none is given as a value."], "on_the_method": {"known_error": "None applies, since it gives no value."}}, "run_times": {"this_property": ["The learned potential PET-OMat, first guess at the structure, which DFT may not use (8 atoms): 9 s on 4 vCPUs (AMD EPYC).", "The learned potential PET-OMat, screening and relaxations of candidate slabs, 3 runs (at most 128 atoms): from 66 s (1 face) to 7.0 min (13 faces) on 16 vCPUs (AMD EPYC), summing to 11 min.", "r²SCAN relaxation in a fixed cell, 6 runs (cell with vacuum): from 21 s (32 atoms, 9 k-points, 2 steps) to 3.4 min (72 atoms, 8 k-points, 6 steps) on 16 vCPUs (Intel Xeon), summing to 7.8 min.", "r²SCAN single point, 8 runs: from 20 s (8 atoms, 80 k-points) to 2.3 min (32 atoms, 16 k-points, cell with vacuum) on 4 vCPUs (Intel Xeon), summing to 7.0 min.", "r²SCAN single point, 11 runs: from 23 s (48 atoms, 8 k-points, cell with vacuum) to 15 min (96 atoms, 30 k-points, cell with vacuum) on 16 vCPUs, summing to 28 min.", "r²SCAN single point with band energies, 3 runs (cell with vacuum): from 44 s (32 atoms, 16 k-points, bands at 28 k-points) to 7.5 min (72 atoms, 10 k-points, bands at 22 k-points) on 16 vCPUs (Intel Xeon), summing to 11 min.", "r²SCAN single point with band energies, 2 runs (8 atoms, bands at 1 k-point): 13 s (75 k-points) and 16 s (5×5×5 k-mesh) on 4 vCPUs (Intel Xeon).", "HSE06 single point with band energies (8 atoms, 5×5×5 k-mesh, bands at 2 k-points): 36 s on 16 vCPUs (AMD EPYC).", "HSE06 single point, 3 runs (cell with vacuum): from 73 s (24 atoms, 9 k-points) to 7.8 min (48 atoms, 6 k-points) on 16 vCPUs (Intel Xeon), summing to 12 min.", "Together these used 19 vCPU-hours.", "These runs were for 4 cuts of its faces together."]}}